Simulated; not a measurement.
{"formula": "Ba2CoTeO6", "space_group": "Fm-3m", "property": "lattice thermal conductivity", "of": {"temperature_K": 600}, "method": {"name": "the phonons' Boltzmann equation with three-phonon, four-phonon and isotope scattering but none by spins, and wave-like tunnelling between branches, on forces from r²SCAN+U", "program": "The DFT code, phono3py 4.13 and FourPhonon 1.3, with our own scripts for the force constants", "known_error": "In our test of r²SCAN near 300 K on 7 crystals with such strongly damped phonons, it was typically a factor of 1.4 from the measured value, and mostly too low. None of those was a metal or a magnet, or held hydrogen."}, "notes": ["The crystal is taken as perfectly ordered, and any mixing of its elements on one kind of site, as in a solid solution, would usually lower the conductivity, and greatly if their masses differ widely.", "The conductivity is a mean over directions, for the perfect lattice as it is at 0 K, whether or not that survives to this temperature.", "The force constants were fitted to the forces in 26 randomly displaced supercells, with Born charges found by perturbation theory with PBEsol+U, on the crystal as relaxed in that, with a U of 3.32 eV on Co.", "The strongest bonds set the cubic forces' share, which says little of a loosely held atom.", "The carriers' medians are weighted by the heat that each mode carries, and that of the free path needn't be the product of the other two. These medians follow whichever modes still carry the heat, so more scattering can raise them.", "Branches are counted from the lowest at each wavevector.", "The phonons' mesh has 729 wavevectors, and a listed mode's share of the heat is that of all its equivalent wavevectors together. The modes nearest Γ also stand for the longer waves that the mesh misses, so their shares, and those of the lowest frequencies, depend on the mesh. The four-phonon rates are sampled at random, so the lifetime and share of a mode that is scattered mostly that way can be far off.", "Tunnelling between branches is in the conductivity, and is left out of the shares of the heat and of the medians.", "The heat capacity and the diffusivity too are the vibrations' alone.", "Wavevectors q are in the reciprocal axes of the conventional cell.", "The values leave out spin–orbit coupling.", "The remaining notes are on the crystal's structure and ground state.", "In our tests on oxides, the gap in r²SCAN with a U missed measured ones by 0.5 eV on average, and was about as often too wide as too narrow.", "r²SCAN+U can choose the wrong magnetic order, or give one to a crystal that really has none."], "caution": "Some of these results are doubtful; see the notes after them.", "structure": {"cell": {"a": 8.155}, "sites": [["Ba", "8c", 0.25, 0.25, 0.25], ["Co", "4a", 0, 0, 0], ["Te", "4b", 0.5, 0.5, 0.5], ["O", "24e", 0.2622, 0, 0]], "relaxed_in": "r²SCAN+U (U = 2.3 eV on Co)", "starting_structure": "a calculated one from the Alexandria database"}, "values": {"conductivity_W_per_m_K": 2.9, "isotopically_pure_conductivity_W_per_m_K": 2.9, "conductivity_in_100_nm_grains_W_per_m_K": 2.5, "frequency_below_which_heat_is_carried_in_100_nm_grains_cm-1": {"50%": 81, "90%": 417}, "percent_of_heat_by_the_lowest_three_branches_in_100_nm_grains": 64, "lattice_thermal_diffusivity_mm2_per_s": 1.0, "isochoric_heat_capacity_MJ_per_m3_K": 2.89, "heat_carriers": {"median_free_path_nm": 11, "median_speed_km_per_s": 2.9, "median_lifetime_ps": 3.6, "percent_of_heat_capacity_that_carries_half_the_heat": 1.2}, "frequency_below_which_heat_is_carried_cm-1": {"50%": 72, "90%": 293}, "percent_of_heat_by_frequency_cm-1": {"0 to 100": 66, "100 to 200": 21, "200 to 300": 4, "300 to 400": 1, "400 to 500": 2, "500 to 600": 6}, "percent_of_heat_by_branch": {"1": 18, "2": 23, "3": 28, "4": 1, "5": 1, "6": 2, "7 to 30": 26}, "modes_that_carry_the_most_heat": [{"branch": 3, "at": "q = (1/9, 1/9, 1/9)", "equivalent_wavevectors": 8, "frequency_cm-1": 47, "speed_km_per_s": 5.8, "lifetime_ps": 15, "percent_of_heat": 11.6}, {"branch": 3, "at": "q = (1/3, 1/9, 1/9)", "equivalent_wavevectors": 24, "frequency_cm-1": 81, "speed_km_per_s": 4.9, "lifetime_ps": 3.6, "percent_of_heat": 4.3}, {"branch": 3, "at": "q = (2/9, 2/9, 0)", "equivalent_wavevectors": 12, "frequency_cm-1": 72, "speed_km_per_s": 5.1, "lifetime_ps": 5.4, "percent_of_heat": 3.8}, {"branch": 2, "at": "q = (2/9, 2/9, 0)", "equivalent_wavevectors": 12, "frequency_cm-1": 45, "speed_km_per_s": 3.3, "lifetime_ps": 11, "percent_of_heat": 3.2}, {"branch": 2, "at": "q = (2/9, 0, 0)", "equivalent_wavevectors": 6, "frequency_cm-1": 32, "speed_km_per_s": 3.4, "lifetime_ps": 16, "percent_of_heat": 3.1}, {"branch": 1, "at": "q = (2/9, 0, 0)", "equivalent_wavevectors": 6, "frequency_cm-1": 32, "speed_km_per_s": 3.4, "lifetime_ps": 16, "percent_of_heat": 3.1}, {"branch": 2, "at": "q = (1/3, 1/9, 1/9)", "equivalent_wavevectors": 24, "frequency_cm-1": 49, "speed_km_per_s": 3.0, "lifetime_ps": 6.8, "percent_of_heat": 3.1}, {"branch": 3, "at": "q = (2/9, 0, 0)", "equivalent_wavevectors": 6, "frequency_cm-1": 47, "speed_km_per_s": 5.1, "lifetime_ps": 6.0, "percent_of_heat": 2.5}], "heat_capacity_weighted_anharmonic_linewidth_percent_of_frequency": 4.0, "cubic_forces_at_classical_thermal_displacements_percent_of_harmonic": 25, "four_phonon_percent_of_heat_carrying_phonons_scattering": 17, "tunnelling_percent_of_conductivity": 12}, "ground_state": {"method": "r²SCAN+U", "program": "dft", "energy_above_hull_meV_per_atom": 0, "magnetic_order": "antiferromagnetic"}, "notes_on_the_results": {"notes": ["The forces are those of the antiferromagnetic state that was calculated, at 0 K. Its spins or orbitals then have less symmetry than the crystal, so the fit averages the force constants over their domains, and misses the harmonic forces by 2.0%. Heat that the spins carry is left out, and so is their scattering of phonons. That scattering would lower the lattice's part, above all where the spins are disordered. In our test at 300 K, MnF₂, MnO and MnTe, and NiO and Fe₂O₃ with a U, came out at 0.7 to 1.4 times their measured conductivities, but Cr₂O₃ at 3.4 times.", "The conductivity would be 23% higher without four-phonon scattering, and unchanged in the relaxation-time approximation.", "Our own correction for the longest sound waves, which phono3py's mesh samples poorly, gives 11% of the conductivity.", "The grains' walls are taken to scatter every phonon. The conductivity in grains includes 0.34 W/(m K) of tunnelling, which was calculated again with the walls' scattering added to the modes' widths.", "Tunnelling isn't calculated again for the mean values without four-phonon scattering and with one isotope of each element, but is held at 0.34 W/(m K).", "By the fitted force constants, the lowest optical mode at Γ is 124 cm⁻¹, with 100% of its kinetic energy on Ba; and the lowest mode of the waves that double the cell, at L, is 82 cm⁻¹, moving the atoms mostly across the wavevector, with 62% of its kinetic energy on Ba, 23% on Te and 15% on O. A mode can be low because its atoms are heavy, so these shares needn't show which atom is held most loosely.", "At 600 K its phonons are strongly damped. Heat then also shifts their frequencies, which is left out, and can change the value by a third or more.", "A separate calculation of its harmonic spectrum, by frozen waves, found no imaginary mode at its own wavevectors."]}, "run_times": {"this_property": ["Drawing of randomly displaced supercells: 1 s on 4 vCPUs (AMD EPYC).", "r²SCAN+U single point, 30 runs (spin-polarised): from 31 s (60 atoms, 6 k-points) to 4.9 min (100 atoms, 4 k-points) on 16 vCPUs (AMD EPYC), summing to 46 min.", "PBEsol+U single point, 4 runs (20 atoms, spin-polarised): from 12 s (24 k-points, light settings) to 19 s (36 k-points) on 4 vCPUs (AMD EPYC), summing to 60 s.", "PBEsol+U search for the lowest filling of the orbitals, 2 runs (20 atoms, 8 k-points, spin-polarised, light settings): 7 to 36 s each on 4 vCPUs (AMD EPYC).", "PBEsol+U relaxation, 2 runs (20 atoms, spin-polarised): 13 s (36 k-points, 6 steps) and 25 s (150 k-points, 2 steps) on 16 vCPUs (AMD EPYC).", "PBEsol+U single point with band energies, 3 runs (20 atoms, 150 k-points, spin-polarised): from 16 s (bands at 10 k-points) to 27 s (bands at 97 k-points) on 16 vCPUs (AMD EPYC), summing to 61 s.", "PBEsol+U DFPT permittivity and Born charges with their ground state (20 atoms, 96 k-points, 384-point k-mesh for the field's response in a reduced basis, spin-polarised): 6.8 min on 16 vCPUs (AMD EPYC).", "phono3py and FourPhonon, phonon Boltzmann transport with three-phonon scattering and randomly sampled four-phonon processes, after a fit of force constants to given forces (10 atoms, 729 three-phonon q-points): 48 s on 16 vCPUs (AMD EPYC).", "Together these used 15 vCPU-hours."]}}